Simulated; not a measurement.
{"formula": "SrPbMnCl6", "space_group": "P-31c", "property": "relaxed structure and formation energy", "method": {"name": "r²SCAN+U+rVV10 (U = 1.7 eV on Mn)", "program": "dft", "known_error": "On oxides and halides with a U in our tests, it missed measured formation enthalpies by 0.03 eV per atom and volumes by 2% on average. Its competing phases and elements may have used any of our builds. Put on one zero, their energies agreed within 0.13 meV per atom in nine of ten, but about one magnetic run in fifty ended in another state."}, "notes": ["A learned potential took the relaxation's first steps, and DFT finished it. No distortion of lower symmetry was looked for, except any that an order of spins or orbitals brings, so the crystal may be unstable against one.", "The values with spin–orbit coupling rest on a further run, with no atom moved and the spins started along c. All the others leave it out. In our tests on four compounds of Pb, formation energies lay 0.12 eV per atom below measured enthalpies on average without the coupling, and 0.03 below with it.", "The hull is built from a list of measured and predicted phases of these elements, in the same method. Most of those were relaxed by a learned potential and then loosely by DFT, which in a few left the potential's cell as it was.", "The energies of the metals with a U, and of O₂, F₂ and Cl₂, each have a shift that is fitted to measured formation enthalpies.", "Our list of phases has no other structure of this formula, so none was compared.", "In our tests on five chlorides and bromides, the gap in r²SCAN with a U was up to 1.5 eV too narrow.", "With spin–orbit coupling a gap in r²SCAN+U+rVV10 is usually too narrow, so it needn't be nearer the real one than the gap without.", "r²SCAN+U+rVV10 can choose the wrong magnetic order, or give one to a crystal that really has none."], "values": {"formation_energy_eV_per_atom": -1.899, "energy_above_hull_meV_per_atom": 62, "band_gap_eV": 4.03, "gap_is_direct": true, "least_direct_gap_eV": 4.03, "density_g_per_cm3": 3.68, "volume_Å3_per_atom": 28.24, "magnetic_order": "antiferromagnetic", "kind_of_order_is_decided_in_this_method": true, "net_moment_μB_per_formula_unit": 0.0, "formation_energy_with_spin_orbit_eV_per_atom": -1.863, "band_gap_with_spin_orbit_eV": 3.16, "dimensions_of_bonding": 3, "is_polar": false, "nearest_neighbours_Å": {"Mn–Cl": 2.55, "Sr–Cl": 2.87, "Pb–Cl": 2.9}, "neighbours": {"Sr": "6 Cl at 2.87 Å [SrCl₆ octahedron, angles 78 to 96°]", "Pb": "6 Cl at 2.90 Å [PbCl₆ octahedron, angles 86 to 94°]", "Mn": "6 Cl at 2.55 Å [MnCl₆ octahedron]", "Cl": "1 Mn at 2.55 Å, 1 Sr at 2.87 Å and 1 Pb at 2.90 Å"}, "lowest_mixture_of_other_formulas": [{"formula": "MnCl2", "space_group": "R-3m", "share_of_atoms": 0.333, "formation_energy_eV_per_atom": -1.635, "structure_is_from": "the Materials Project"}, {"formula": "PbCl2", "space_group": "Pnma", "share_of_atoms": 0.333, "formation_energy_eV_per_atom": -1.389, "structure_is_from": "the Materials Project"}, {"formula": "SrCl2", "space_group": "Pnma", "share_of_atoms": 0.333, "formation_energy_eV_per_atom": -2.857, "structure_is_by_analogy": true}], "energy_above_that_mixture_meV_per_atom": 62}, "structure": {"cell": {"a": 6.98, "c": 12.044}, "sites": [["Sr", "2c", "1/3", "2/3", 0.25], ["Pb", "2b", 0, 0, 0], ["Mn", "2d", "2/3", "1/3", 0.25], ["Cl", "12i", 0.0364, 0.368, 0.628]], "relaxed_in": "r²SCAN+U+rVV10 (U = 1.7 eV on Mn)", "before_relaxation": {"source": "a calculated one from the Alexandria database", "space_group": "P-31c", "cell": {"a": 7.022, "c": 12.378}, "sites": [["Sr", "2c", "1/3", "2/3", 0.25], ["Pb", "2b", 0, 0, 0], ["Mn", "2d", "2/3", "1/3", 0.25], ["Cl", "12i", 0.0387, 0.3676, 0.6309]]}}, "notes_on_the_results": {"notes": ["Through its 6 Cl, Sr shares edges with 3 Mn, and corners with 6 Pb. Through its 6 Cl, Pb shares corners with 6 Sr and 6 Mn. Through its 6 Cl, Mn shares edges with 3 Sr, and corners with 6 Pb.", "The formation energy is relative to fcc Sr (ferromagnetic in r²SCAN+rVV10, unlike the real metal; the moments lower that metal by about 8 meV per Sr atom), fcc Pb, Mn's fitted energy and Cl₂'s fitted energy.", "The SrCl₂ in the mixture lies 9 meV per atom below a measured form, which is in space group Fm-3m (COD 1541509).", "Occupations of the d shells' natural orbitals, out of 1 for each spin, with U = 1.7 eV on Mn: Mn, majority 1.00 × 3, 0.99 × 2 and minority 0.09 × 2, 0.02 × 3.", "The band gap is direct, at H."]}, "run_times": {"relaxation_and_ground_state": ["The learned potential PET-OMat, first guess at the structure, which DFT may not use (18 atoms): 9 s on 4 vCPUs (AMD EPYC).", "r²SCAN+U+rVV10 single point, 4 runs (18 atoms, spin-polarised): from 27 s (18 k-points, light settings) to 49 s (32 k-points) on 4 vCPUs (Intel Xeon), summing to 2.4 min.", "r²SCAN+U+rVV10 single point, 6 runs (spin-polarised): from 11 s (36 atoms, 9 k-points, light settings) to 34 s (36 atoms, 16 k-points, light settings) on 16 vCPUs (Intel Xeon), summing to 2.2 min.", "r²SCAN+U+rVV10 relaxation (18 atoms, 32 k-points, spin-polarised, 5 steps): 13 s on 16 vCPUs (Intel Xeon).", "r²SCAN+U+rVV10 single point with band energies, 3 runs (18 atoms, spin-polarised): from 11 s (75 k-points, bands at 8 k-points) to 55 s (75 k-points, bands at 25 k-points) on 16 vCPUs, summing to 85 s.", "r²SCAN+U+rVV10+SOC single point with band energies, 2 runs (18 atoms, 18 k-points): 17 s (bands at 10 k-points) and 44 s (with a search for the band edges over many further k-points) on 16 vCPUs.", "Together these used 88 vCPU-minutes."]}}